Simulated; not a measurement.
{"formula": "KCd2SbBr8", "space_group": "P2/m", "property": "Mössbauer parameters", "of": {"nucleus": "121Sb"}, "method": {"name": "r²SCAN+rVV10", "program": "dft", "known_error": "In our tests its isomer shifts missed 16 measured ones by 0.5 mm/s on average, and its quadrupole couplings missed 83 measured ones of various elements, three of them Sb's, by 10% in the median."}, "notes": ["The parameters are for atoms at rest. Velocities are for the γ ray of 37.13 keV. The coupling is eQVzz, for the ground level's tabulated quadrupole moment Q of −543 mb (Stone, IAEA, INDC(NDS)-0833, 2021).", "The isomer shift is against InSb, from the density at the nucleus by a straight line that is fitted to the measured shifts of 16 sites. In our tests that line put InSb itself at +0.47 mm/s, and not at zero. How well it ranks similar crystals hasn't been tested.", "Spin–orbit coupling is left out, which can move the gradients at and beside Sb. In our tests it moved some heavy elements' by next to nothing, and Bi's in Bi₂Se₃ by over half.", "The remaining notes are on the crystal's structure and ground state.", "The gap of a halide in r²SCAN+rVV10 is typically 25 to 35% too narrow, by our tests."], "caution": "The crystal's structure or ground state is in some doubt; see the notes after the results.", "structure": {"cell": {"a": 6.473, "b": 8.49, "c": 6.865, "beta": 90.48}, "sites": [["K", "1a", 0, 0, 0], ["Cd", "2l", 0.5, 0.2443, 0.5], ["Sb", "1b", 0, 0.5, 0], ["Br", "2m", 0.2641, 0, 0.6297], ["Br", "2n", 0.2538, 0.5, 0.6546], ["Br", "4o", 0.2635, 0.2746, 0.1632]], "relaxed_in": "r²SCAN+rVV10", "starting_structure": "a calculated one from the Alexandria database"}, "values": {"sites": {"Sb": {"isomer_shift_mm_per_s": -9.45, "quadrupole_coupling_mm_per_s": -2.71, "Vzz_1e21_V_per_m2": 6.19, "asymmetry": 0.05, "Vzz_axis": "towards a neighbouring Br"}}}, "ground_state": {"method": "r²SCAN+rVV10", "program": "dft", "energy_above_hull_meV_per_atom": 86, "magnetic_order": "none"}, "notes_on_the_results": {"notes": ["By Löwdin's projections, Sb's valence shell holds 1.96 s and 2.09 p electrons, of which the p orbital along the axis of Vzz holds 0.68 electrons, and the two across it 0.70 each on average. These counts move charge from anions to cations, so they compare only between sites with like neighbours, and to about 0.03 electron. In our tests an imbalance of under 0.2 electron followed the gradient poorly. In a few test crystals an s electron was worth about −19 mm/s of shift, and a p electron +1.", "The remaining notes are on the crystal's structure and ground state.", "The crystal's relaxation moved far from the starting structure.", "The crystal's relaxation began in space group P-1 with 12 atoms in the primitive cell, and ended within 0.03 Å of the higher symmetry of space group P2/m."]}, "run_times": {"this_property": ["r²SCAN+rVV10 single point with electric field gradients (12 atoms, 96 k-points): 28 s on 16 vCPUs (Intel Xeon).", "r²SCAN+rVV10 single point (12 atoms, 96 k-points): 20 s on 16 vCPUs (Intel Xeon).", "Together these used 13 vCPU-minutes."]}}